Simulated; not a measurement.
{"formula": "RbMnNpBr6", "space_group": "P-31c", "property": "relaxed structure and formation energy", "method": {"name": "r²SCAN+U (U = 1.7 eV on Mn and 1 eV on Np)", "program": "dft", "known_error": "On 18 oxides and halides of Np and Pu in our tests, each left out of the fit of its elements' energies, it missed measured formation enthalpies by 0.04 eV per atom on average, but, partly against estimated enthalpies, it put some halides 0.05 to 0.27 too low."}, "notes": ["A learned potential took the relaxation's first steps, and DFT finished it. No distortion of lower symmetry was looked for, except any that an order of spins or orbitals brings, so the crystal may be unstable against one.", "The values with spin–orbit coupling rest on a further run, with no atom moved and the spins started along c. All the others leave it out.", "The hull is built from a list of measured and predicted phases of these elements, in the same method. Most of those were relaxed by a learned potential and then loosely by DFT, which in a few left the potential's cell as it was.", "The energies of the metals with a U, and of O₂, F₂ and Cl₂, each have a shift that is fitted to measured formation enthalpies.", "In our tests on halides, partly against estimated enthalpies, the method favoured trivalent Np too much, by up to 0.25 eV per atom, which bears on the energy above the hull.", "The formation energy is relative to bcc Rb, Mn's fitted energy, Np's fitted energy and solid Br₂.", "Our list of phases has no other structure of this formula, so none was compared.", "The moments on neptunium are the spins alone, without the orbital moment, which opposes the spin and is usually as large or larger. The real moments on neptunium, and their order, may be quite different, or they may vanish.", "Neptunium has no stable isotope, so this crystal is radioactive.", "The formation energy isn't corrected for spin–orbit coupling.", "In our tests on five chlorides and bromides, the gap in r²SCAN with a U was up to 1.5 eV too narrow.", "With spin–orbit coupling a gap in r²SCAN+U is usually too narrow, so it needn't be nearer the real one than the gap without.", "r²SCAN+U can choose the wrong magnetic order, or give one to a crystal that really has none."], "caution": "Some of these results are doubtful; see the notes after them.", "values": {"formation_energy_eV_per_atom": -1.731, "energy_above_hull_meV_per_atom": 37, "band_gap_eV": 2.84, "gap_is_direct": false, "least_direct_gap_eV": 2.86, "density_g_per_cm3": 4.11, "volume_Å3_per_atom": 38.45, "magnetic_order": "antiferromagnetic", "kind_of_order_is_decided_in_this_method": false, "net_moment_μB_per_formula_unit": 0.0, "band_gap_with_spin_orbit_eV": 2.72, "dimensions_of_bonding": 3, "is_polar": false, "nearest_neighbours_Å": {"Mn–Br": 2.72, "Np–Br": 2.92, "Rb–Br": 3.45}, "neighbours": {"Rb": "6 Br at 3.45 Å [RbBr₆ octahedron, angles 86 to 94°]", "Mn": "6 Br at 2.72 Å [MnBr₆ octahedron, angles 86 to 96°]", "Np": "6 Br at 2.92 Å [NpBr₆ octahedron, angles 79 to 96°]", "Br": "1 Mn at 2.72 Å, 1 Np at 2.92 Å and 1 Rb at 3.45 Å"}, "lowest_mixture_of_other_formulas": [{"formula": "Rb2NpBr5", "space_group": "Pnma", "share_of_atoms": 0.444, "formation_energy_eV_per_atom": -2.038, "structure_is_by_analogy": true}, {"formula": "MnBr2", "space_group": "R-3m", "share_of_atoms": 0.333, "formation_energy_eV_per_atom": -1.272, "structure_is_from": "the Materials Project"}, {"formula": "NpBr3", "space_group": "P6_3/m", "share_of_atoms": 0.222, "formation_energy_eV_per_atom": -1.975, "structure_is_from": "the Materials Project"}], "energy_above_that_mixture_meV_per_atom": 37}, "structure": {"cell": {"a": 7.325, "c": 14.896}, "sites": [["Rb", "2b", 0, 0, 0], ["Mn", "2c", "1/3", "2/3", 0.25], ["Np", "2d", "2/3", "1/3", 0.25], ["Br", "12i", 0.0209, 0.3793, 0.1433]], "relaxed_in": "r²SCAN+U (U = 1.7 eV on Mn and 1 eV on Np)", "before_relaxation": {"source": "a calculated one from the Alexandria database", "space_group": "P-31c", "cell": {"a": 7.288, "c": 15.244}, "sites": [["Rb", "2b", 0, 0, 0], ["Mn", "2c", "1/3", "2/3", 0.25], ["Np", "2d", "2/3", "1/3", 0.25], ["Br", "12i", 0.0186, 0.3819, 0.145]]}}, "notes_on_the_results": {"notes": ["Through its 6 Br, Mn shares edges with 3 Np. Through its 6 Br, Np shares edges with 3 Mn. That count leaves out Rb.", "The magnetic order is undecided, since the lowest states are too close to rank with confidence.", "Occupations of the d and f shells' natural orbitals, out of 1 for each spin, with U = 1.7 eV on Mn and 1 eV on Np: Mn, majority 1.00 × 5 and minority 0.09 × 2, 0.02 × 3; Np, majority 1.00 × 4, 0.04, 0.02 × 2 and minority 0.04, 0.03 × 2, 0.01 × 3, 0.00. These 5f orbitals are found without spin–orbit coupling, which would mix them, so the real states are combinations of them.", "The electrons with a U may settle in several states, and this is the lowest that a search found in this cell.", "The band gap is indirect, from A to L. The least direct gap lies at A."]}, "run_times": {"relaxation_and_ground_state": ["The learned potential PET-OMat, first guess at the structure, which DFT may not use (18 atoms): 10 s on 4 vCPUs (AMD EPYC).", "r²SCAN+U single point, 11 runs (18 atoms, spin-polarised): from 34 s (12 k-points, light settings) to 3.2 min (32 k-points) on 4 vCPUs (Intel Xeon), summing to 15 min.", "r²SCAN+U single point, 8 runs (36 atoms, spin-polarised, light settings): from 23 s (9 k-points) to 68 s (16 k-points) on 16 vCPUs (Intel Xeon), summing to 5.1 min.", "r²SCAN+U search for the lowest filling of the orbitals, 2 runs (18 atoms, 4 k-points, spin-polarised, light settings): 19 s to 4.4 min each on 4 vCPUs (Intel Xeon).", "r²SCAN+U relaxation, 4 runs (18 atoms, spin-polarised): from 1.8 min (75 k-points, 2 steps) to 3.3 min (75 k-points, 3 steps) on 16 vCPUs (Intel Xeon), summing to 11 min.", "r²SCAN+U single point with band energies, 3 runs (18 atoms, spin-polarised): from 44 s (12 k-points, bands at 10 k-points) to 2.5 min (75 k-points, bands at 35 k-points) on 16 vCPUs (Intel Xeon), summing to 5.3 min.", "r²SCAN+U+SOC single point with band energies, 2 runs (18 atoms, 12 k-points): 2.3 min (bands at 10 k-points) and 27 min (with a search for the band edges over many further k-points) on 16 vCPUs (Intel Xeon).", "Together these used 15 vCPU-hours."]}}